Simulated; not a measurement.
{"formula": "ScIr2", "space_group": "Fd-3m", "property": "surface energy and work function", "of": {"face": "(1 1 1)", "terminations": ["Sc, with Ir at 0.53 Å beneath it as cut", "3 Ir, with Sc at 1.59 Å beneath it as cut"]}, "method": {"name": "r²SCAN on a slab", "program": "dft", "known_error": "In our r²SCAN tests, work functions were 0.2 eV too low on average and up to 0.7 (37 faces of 16 crystals), and five elements' mean surface energies within 21% of measurement; compounds' are untested."}, "notes": ["The surface stress is rough: in our test on one face of a metal, it went from 0.8 to 1.9 N/m with the mesh and the thickness.", "The cut breaks 38.4 Sc–Ir (3.05 Å), 12.8 Ir–Ir (2.60 Å) and 4.3 Sc–Sc (3.19 Å) bonds per nm², for the two new faces together.", "The slab's two sides differ, so its energy and stress are their means, and any pair of numbers is in the order of the terminations.", "The slab is bare and stoichiometric. A learned potential (PET-OMat) chose its cut and starting positions, from which r²SCAN relaxed it, with its middle held. A reconstruction may have been missed, and no other thickness was tried.", "The values leave out spin–orbit coupling.", "The remaining notes are on the crystal's structure and ground state.", "A real form can lie above another if it is made at high pressure or temperature. DFT can also misrank two forms, as r²SCAN puts rutile above anatase, and hcp Co above bcc."], "caution": "The crystal's structure or ground state is in some doubt; see the notes after the results.", "structure": {"origin_choice": 2, "cell": {"a": 7.359}, "sites": [["Sc", "8a", 0.125, 0.125, 0.125], ["Ir", "16d", 0.5, 0.5, 0.5]], "relaxed_in": "r²SCAN", "starting_structure": "a measured one from the Crystallography Open Database", "slab": {"atoms": 24, "thickness_A": 17.0, "surface_cell": {"a": 5.2, "b": 5.2, "gamma": 120.0}}}, "values": {"mean_surface_energy_J_per_m2": 2.4, "work_function_eV": [4.08, 5.46], "mean_tensile_surface_stress_averaged_over_directions_N_per_m": 2.4, "outer_atoms_move_out_from_slab_middle_A": [{"Sc": -0.24}, {"Ir": -0.09}]}, "ground_state": {"method": "r²SCAN", "program": "dft", "energy_above_hull_meV_per_atom": 37, "magnetic_order": "none"}, "notes_on_the_results": {"notes": ["Another cut of this face gives 2.27 J/m², as the mean of its two sides.", "Another cut of this face gives 2.3 J/m².", "The remaining notes are on the crystal's structure and ground state.", "The crystal lies 37 meV per atom above another structure of this formula, one from OQMD in space group P6_3/mmc."]}, "run_times": {"this_property": ["The learned potential PET-OMat, first guess at the structure, which DFT may not use (6 atoms): 9 s on 4 vCPUs (AMD EPYC).", "The learned potential PET-OMat, screening and relaxations of candidate slabs, 4 runs (at most 112 atoms): from 62 s (1 face) to 4.0 min (7 faces) on 16 vCPUs, summing to 7.9 min.", "r²SCAN relaxation in a fixed cell, 9 runs (cell with vacuum): from 13 s (24 atoms, 49 k-points, 5 steps) to 3.0 min (60 atoms, 21 k-points, 6 steps) on 16 vCPUs, summing to 10 min.", "r²SCAN single point, 11 runs: from 14 s (24 atoms, 121 k-points, cell with vacuum) to 97 s (12 atoms, 1,100 k-points) on 16 vCPUs, summing to 9.2 min.", "r²SCAN single point, 4 runs: from 34 s (6 atoms, 1,936 k-points) to 2.8 min (12 atoms, 1,056 k-points) on 4 vCPUs, summing to 4.9 min.", "r²SCAN single point (48 atoms, 66 k-points, cell with vacuum): 6 s on one H100 GPU.", "Together these used 7.6 vCPU-hours and 6 s of an H100.", "These runs were for 9 cuts of its faces together."]}}